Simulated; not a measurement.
{"formula": "TaCrSi", "space_group": "Pnma", "property": "altermagnetism and spin splitting", "method": {"name": "r²SCAN", "program": "dft", "known_error": "Its classing of a given order agreed with a second analysis for all 137 antiferromagnets in our tests, so it is as sure as the calculated order and structure."}, "notes": ["In the calculated order, spins are opposed in all of the Cr–Cr pairs at 2.65 Å and in none at 3.68 Å. The real crystal's pattern can be another.", "The values leave out spin–orbit coupling.", "The remaining notes are on the crystal's structure and ground state.", "r²SCAN can give a metal moments that are too large, or that the real one lacks, and can choose the wrong order."], "values": {"is_altermagnet": false, "largest_spin_moment_within_a_sphere_μB": 2.24, "best_other_order_less_best_altermagnet_meV_per_magnetic_atom": -237}, "structure": {"cell": {"a": 6.246, "b": 3.675, "c": 7.53}, "sites": [["Ta", "4c", 0.0343, 0.25, 0.1731], ["Cr", "4c", 0.1383, 0.25, 0.5549], ["Si", "4c", 0.2597, 0.25, 0.8639]], "relaxed_in": "r²SCAN", "starting_structure": "a calculated one from the Alexandria database"}, "ground_state": {"method": "r²SCAN", "program": "dft", "energy_above_hull_meV_per_atom": 0, "magnetic_order": "antiferromagnetic"}, "notes_on_the_results": {"notes": ["It isn't an altermagnet, since an inversion takes one spin's atoms to the other's, which makes the two spins' bands the same at every k-point. Of the orders that were searched, the best altermagnet lies 237 meV per Cr higher. That compares the best order of each sort on the structure and k-points of the search's rougher runs, and so leaves out what each gains by relaxing."]}}